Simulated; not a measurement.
{"material": "amorphous Sn₄₆Zn₂₈W₁₇Si₉ oxide", "family": "amorphous oxide semiconductors", "design": {"base": "Sn", "second": "Zn", "second_percent": 28, "third": "W", "third_percent": 17, "fourth": "Si", "fourth_percent": 9}, "nominal_atomic_percent": {"O": 65.4, "Si": 3.11, "Sn": 15.92, "W": 5.88, "Zn": 9.69}, "method": "One cell of this glass, which learned potentials quenched from the melt and DFT then relaxed. One cell's values scatter about the glass's. Springs kept the hot anions from pairing. So fast a quench leaves more disorder than a real glass has, and the composition may really crystallise or unmix. VASP then calculated the cells in r²SCAN+rVV10 at one k-point, without spin. A cell counts as relaxed if no force is over 0.15 eV/Å. A learned potential proposes how the ions follow a strain or a field, and directions in which it slides are pinned. That can leave one cell's modulus a fifth too high. The moduli are Voigt's averages, an upper bound. Neighbours are counted within 1.32 times the cation's usual distance to its three nearest anions, and their means are over the cations. The mean bond length averages each kind of bond's median. The formation energy is from the elements' crystals and molecules, whose runs had their own cutoff and k-meshes, with no correction. The electrons' responses are plain r²SCAN's. ε∞ is from our DFT code, by perturbation theory on a 3×3×3 mesh, with the cells as VASP had relaxed them. The ions' part of κ is VASP's, with Born charges from a finite field at one k-point. The spectrum is VASP's, of independent electrons on a 3×3×3 mesh, with the empty bands raised by HSE06's shift. Tauc's line is fitted where α is 30,000 to 200,000 per cm, and no gap is given where it ends well below the cells' lowest transitions. The index is at 633 nm, from our DFT code's ε∞, with that spectrum's dispersion.", "check_against_measurements": {"summary": "Against measurements on dense films and bulk glasses of oxides and oxynitrides, this method's mean error, and its root-mean-square error in a change, were: density 1% low and 5% (45 cases); Young's modulus 18% low and 21% (29 cases); index 1% high and 3% (34 cases); dielectric constant κ 3% low and 37% (76 cases); Tauc gap 13% low and 23% (31 cases, and 1 with no value). Over amorphous materials of all sorts, they were 1% high and 2% for 50 bond lengths, and 1% high and 13% for 53 coordination numbers. No formation energy or thermal conductivity was compared. Those cases had ε∞ from VASP's finite field at one k-point, so the index and κ with our DFT code's ε∞ haven't been compared with measurements.", "properties": {"density": {"bar": "met", "least_change_taken_as_resolved": "12%"}, "Young's modulus": {"bar": "missed, with an error in a change of 21% (23% among films), against a bar of 11% and 64% for predicting no change", "least_change_taken_as_resolved": "26%"}, "refractive index": {"bar": "missed, with an error in a change of 4.1% among films, against a bar of 3.5% and 19% for predicting no change", "least_change_taken_as_resolved": "7%"}, "dielectric constant κ": {"bar": "missed, with an error in a change of 37% (45% among films), against a bar of 15% and 90% for predicting no change", "least_change_taken_as_resolved": "57%"}, "mean bond length": {"bar": "missed, with an error in a change of 2.7% among films, against a bar of 2% and 22% for predicting no change", "least_change_taken_as_resolved": "4%"}, "mean coordination number": {"bar": "missed, with an error in a change of 13% (15% among films), against a bar of 10% and 69% for predicting no change", "least_change_taken_as_resolved": "17%"}}}, "atoms_in_the_cell": {"O": 65, "Si": 3, "Sn": 16, "W": 6, "Zn": 9}, "density_g_per_cm3": 6.027, "youngs_modulus_gpa": 77.212, "mean_coordination": 5.206, "mean_bond_length_angstrom": 1.981, "formation_energy_ev_per_atom": -1.927, "static_dielectric_constant": 12.712, "refractive_index": 2.003, "tauc_gap_ev": 3.656, "bulk_modulus_gpa": 72.511, "shear_modulus_gpa": 29.191, "electronic_dielectric_constant": 3.853, "hse06_gap_between_levels_at_gamma_ev": 3.349, "failures": [], "structure_from_the_learned_potential": {"cubic_cell_side_angstrom": 10.949, "positions_angstrom": {"O": [[10.433, 2.004, 8.825], [2.606, 2.336, 4.919], [2.399, 10.055, 5.487], [4.719, 2.334, 9.325], [8.925, 6.561, 9.936], [4.66, 7.297, 10.425], [3.257, 2.592, 2.0], [4.135, 4.843, 4.136], [1.03, 7.359, 2.849], [8.456, 0.016, 2.512], [6.705, 8.926, 0.342], [7.4, 9.455, 4.404], [4.093, 7.81, 4.641], [3.005, 1.855, 7.654], [10.695, 1.243, 0.244], [5.063, 4.562, 0.357], [7.398, 7.856, 2.562], [4.94, 7.427, 2.443], [2.417, 7.856, 7.535], [2.021, 6.201, 4.854], [1.125, 0.898, 2.528], [0.758, 3.911, 6.936], [8.521, 2.198, 4.225], [5.404, 9.653, 5.495], [0.8, 3.46, 0.953], [10.308, 6.121, 6.206], [1.834, 10.652, 8.36], [6.025, 2.736, 3.686], [7.85, 5.784, 7.376], [4.909, 7.33, 7.053], [5.98, 1.674, 6.4], [10.407, 9.704, 7.64], [8.245, 5.005, 4.64], [6.777, 0.666, 8.906], [5.324, 9.857, 2.635], [4.462, 10.357, 7.682], [4.726, 10.39, 10.496], [10.176, 9.194, 1.753], [8.815, 3.196, 6.729], [0.414, 6.748, 8.656], [9.286, 7.224, 4.084], [6.548, 6.86, 4.796], [0.439, 6.478, 0.253], [5.935, 4.233, 6.428], [2.802, 8.505, 1.483], [8.991, 2.856, 1.733], [0.126, 1.334, 6.167], [10.153, 9.763, 4.991], [6.491, 5.126, 2.487], [0.397, 4.251, 4.047], [8.546, 8.261, 6.498], [7.983, 3.429, 9.969], [9.023, 9.908, 10.084], [5.744, 5.534, 9.066], [3.062, 5.303, 1.897], [10.582, 4.492, 9.73], [8.307, 10.887, 6.64], [9.134, 5.607, 1.947], [7.475, 0.746, 0.259], [6.787, 9.16, 8.513], [0.794, 9.315, 10.346], [2.329, 1.051, 10.725], [5.94, 2.415, 1.297], [3.026, 5.332, 9.765], [3.368, 4.808, 6.759]], "Si": [[9.373, 9.705, 6.404], [10.443, 6.116, 9.875], [4.582, 5.637, 10.228]], "Sn": [[6.374, 10.776, 7.019], [3.721, 8.883, 6.404], [9.095, 9.228, 3.411], [7.123, 3.01, 5.403], [2.999, 6.891, 3.111], [4.801, 3.968, 2.299], [0.92, 8.721, 8.444], [3.631, 0.544, 9.17], [7.427, 1.729, 2.504], [2.162, 4.229, 5.118], [4.693, 8.807, 0.856], [9.818, 3.047, 10.853], [2.151, 0.881, 6.166], [4.957, 5.827, 5.741], [0.845, 8.27, 1.098], [6.402, 2.255, 10.311]], "W": [[5.853, 8.638, 3.857], [7.873, 6.098, 3.012], [8.636, 6.494, 5.985], [7.283, 10.11, 10.075], [10.457, 2.677, 7.166], [1.772, 1.912, 1.299]], "Zn": [[2.294, 5.899, 8.019], [1.866, 5.1, 0.425], [5.826, 7.502, 8.716], [7.666, 5.277, 9.304], [9.924, 3.276, 3.418], [9.537, 10.842, 0.915], [4.586, 3.032, 7.354], [0.139, 6.226, 4.152], [0.504, 0.354, 9.644]]}}, "structure_relaxed_by_dft": {"cubic_cell_side_angstrom": 10.911, "positions_angstrom": {"O": [[10.382, 1.999, 8.833], [2.596, 2.319, 4.88], [2.369, 10.014, 5.459], [4.672, 2.337, 9.303], [8.864, 6.569, 9.907], [4.665, 7.262, 10.384], [3.217, 2.587, 2.001], [4.132, 4.849, 4.115], [1.052, 7.308, 2.832], [8.408, 10.908, 2.501], [6.708, 8.895, 0.334], [7.382, 9.43, 4.411], [4.074, 7.828, 4.6], [2.977, 1.857, 7.625], [10.672, 1.235, 0.269], [5.062, 4.524, 0.34], [7.389, 7.845, 2.551], [4.949, 7.395, 2.43], [2.425, 7.812, 7.519], [2.028, 6.191, 4.867], [1.093, 0.86, 2.54], [0.786, 3.938, 6.95], [8.488, 2.151, 4.221], [5.379, 9.638, 5.464], [0.781, 3.451, 0.94], [10.275, 6.083, 6.193], [1.824, 10.609, 8.329], [5.99, 2.733, 3.684], [7.812, 5.785, 7.365], [4.916, 7.323, 7.01], [5.936, 1.666, 6.374], [10.381, 9.685, 7.613], [8.226, 4.981, 4.607], [6.738, 0.679, 8.866], [5.341, 9.843, 2.607], [4.432, 10.322, 7.652], [4.724, 10.354, 10.451], [10.157, 9.148, 1.752], [8.785, 3.212, 6.719], [0.391, 6.726, 8.612], [9.265, 7.195, 4.06], [6.543, 6.842, 4.773], [0.429, 6.45, 0.242], [5.941, 4.219, 6.417], [2.812, 8.49, 1.466], [8.939, 2.844, 1.736], [0.118, 1.358, 6.178], [10.133, 9.752, 4.962], [6.474, 5.091, 2.47], [0.404, 4.231, 4.04], [8.541, 8.239, 6.466], [7.941, 3.417, 9.945], [9.029, 9.902, 10.033], [5.702, 5.488, 8.996], [3.068, 5.283, 1.881], [10.498, 4.482, 9.663], [8.286, 10.88, 6.613], [9.113, 5.585, 1.9], [7.463, 0.755, 0.24], [6.78, 9.144, 8.462], [0.799, 9.267, 10.307], [2.321, 1.029, 10.7], [5.881, 2.361, 1.302], [2.996, 5.309, 9.727], [3.375, 4.773, 6.748]], "Si": [[9.349, 9.694, 6.375], [10.38, 6.107, 9.836], [4.558, 5.6, 10.174]], "Sn": [[6.352, 10.739, 6.989], [3.7, 8.856, 6.38], [9.069, 9.188, 3.4], [7.099, 2.984, 5.388], [3.016, 6.851, 3.11], [4.777, 3.942, 2.283], [0.924, 8.685, 8.407], [3.606, 0.543, 9.139], [7.385, 1.705, 2.501], [2.16, 4.211, 5.117], [4.697, 8.779, 0.845], [9.779, 3.038, 10.827], [2.134, 0.878, 6.139], [4.959, 5.798, 5.737], [0.859, 8.232, 1.097], [6.356, 2.256, 10.278]], "W": [[5.842, 8.614, 3.844], [7.856, 6.072, 2.981], [8.601, 6.467, 5.96], [7.281, 10.089, 10.032], [10.427, 2.71, 7.183], [1.734, 1.88, 1.305]], "Zn": [[2.231, 5.842, 7.982], [1.852, 5.071, 0.427], [5.825, 7.477, 8.676], [7.621, 5.257, 9.287], [9.887, 3.247, 3.43], [9.527, 10.801, 0.938], [4.563, 3.038, 7.35], [0.147, 6.212, 4.157], [0.459, 0.33, 9.601]]}}, "run_times": ["r²SCAN response to a field in our DFT code, 4 runs (99 to 101 atoms): 33 to 43 s each on one H100."]}